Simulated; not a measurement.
{"material": "amorphous SiO₂/largely crystalline HfO₂ with an oxide layer of P, at 10.9×10¹⁴ cations/cm²", "family": "thinner and thicker dipole layers between amorphous silica and largely crystalline hafnia", "design": {"dopant": "P", "codopant": null, "share": 50, "cations": 12}, "added_cations_1e14_per_cm2": {"P": 10.88}, "method": "Learned potentials made this structure. NEP89 quenched the two films, and PET-MAD relaxed them, and then, with every mass set to 25 u, melted the middle of the stack at 5000 K, held it at 3200 K for 4.5 ps, cooled it to 1400 K in 9 ps and then to 100 K, and relaxed it. r²SCAN at 500 eV (PAW, Γ point, dipole correction) then relaxed it for up to 12 steps, towards 0.12 eV/Å. Atoms tagged 0 stayed where the potentials put them, and those tagged 2 moved as one body. The undoped stacks' and crystalline oxides' values were calculated beforehand in the DFT code, with the same PAW files. A threshold shift is the vacuum step of a blank, which is the same stack with a layer of HfO₂, less this stack's. In trials with P alone, at eight cations a cell, no chain of bonds joined the silica to the hafnia in 3 of 16 cells. The shift of such a cell is that of two separate faces with the oxide between them, and not of a bonded gate stack. The blank's layer has as many cations as this one. What HSE06 adds to the blank is taken from a blank with eight. No cell was tested for whether bonds still join the silica to the hafnia.", "check_against_measurements": "At this dose the method failed its check. With La, Al and Y, mean shifts from the blank were 0.37 V off, where predicting no shift gives 0.29, though the three came out in the measured order. From the stack with no layer, which wasn't the check's zero, they were 0.20 V off. The measured values were interpolated or scaled from other doses, and the other elements and quantities are unchecked at this one. No measured shift was compared for P.", "limits": "There is no silicon channel, gate metal or fixed charge, and the layer was put at the interface by hand. The potentials have no explicit long-range electrostatics. PET-MAD's energies favour large dipoles more than r²SCAN's do, so it probably exaggerates differences between layers. The slab's free faces can set its gap. The melt's height is fixed by an assumed volume for each oxide, which the added thickness mostly repeats.", "note": "This is one small glass. Its step scatters from glass to glass by 0.6 to 1.2 V, depending on the layer, so only the mean of many is a prediction. A state's shares are as the DFT code divides it among the atoms, and another division would give other shares.", "zero_of_the_shifts": "The blank only adds HfO₂ to HfO₂, which should shift nothing, yet its vacuum step lies 0.41 ± 0.05 V from that of the stack with no layer, for an unknown cause. So the zero of these shifts is unsure by about that much, and those from the blank were mostly more negative than the measured ones.", "threshold_shift_of_all_cells_V": {"mean": -1.039, "standard_error": 0.156, "cells": 119, "mean_from_the_stack_with_no_layer": -0.634}, "r2SCAN": {"vacuum_step_hafnia_less_silica_eV": -3.524, "slab_gap_eV": 2.163, "highest_filled_state_shares": {"O": 0.95, "Si": 0.0, "Hf": 0.0, "P": 0.05}, "lowest_empty_state_shares": {"O": 0.39, "Si": 0.0, "Hf": 0.6, "P": 0.0}, "threshold_shift_V": 1.781, "largest_force_left_eV_per_angstrom": 0.235, "dopants": {"P": {"effective_coordination_number": 3.69, "oxygen_bond_angstrom": 1.531, "share_of_its_oxygens_on_Si": 0.11, "share_of_its_oxygens_on_Hf": 0.26}}, "Si_O_Si_bridges": 46, "oxygens_on_one_Si": 4, "O_O_bonds": 0}, "structure_from_the_learned_potentials": {"cell_angstrom": [10.5, 10.5, 32.0], "elements": "O O O O Si O O Si Si Si O O Si O O O O Si Si O O O O O Si Si O Si O O O O O Si Si Si O Si Si Si Si O O O O O O Si O O O O O O O O O O Si Si Si O O Si O O Si O O O Si O O O O O Hf O O Hf O O O O Hf O O O O O O O Hf O Hf O Hf O O Hf O O Hf Hf Hf Hf O Hf Hf O O Hf O O Hf O O O O O O Hf Hf O Hf O O O O O Hf Hf Hf O O Hf O Hf O O Hf O O O O P O P P O O O O P O O O P P O O P O O O O O O P O O O O O O O P O O O O P P P O O", "tags": "101101000001100010010001011001010111111110001101100101011110111010010001211112222122122111112211122211121112211212122121211121121212222212211222111111111111111111111111111111111111111111", "positions_angstrom": [[2.315, 6.384, 10.338], [8.428, 9.501, 7.308], [1.204, 2.576, 9.532], [0.294, 6.61, 12.694], [6.46, 1.243, 5.831], [7.294, 6.586, 11.178], [7.334, 5.438, 5.548], [0.918, 10.482, 6.346], [5.293, 10.36, 8.076], [8.407, 6.592, 6.007], [3.147, 2.494, 5.914], [8.905, 4.895, 12.449], [7.574, 8.182, 11.174], [2.041, 4.934, 5.885], [6.105, 4.55, 7.798], [6.341, 0.931, 7.424], [5.134, 10.307, 9.682], [0.314, 2.493, 8.158], [7.405, 8.448, 8.003], [1.857, 9.938, 9.947], [0.814, 1.424, 7.068], [8.409, 8.034, 5.176], [5.873, 8.886, 7.615], [4.726, 5.272, 9.942], [0.693, 5.272, 6.752], [4.863, 9.279, 10.925], [5.573, 2.257, 12.033], [3.574, 0.929, 5.96], [9.287, 2.164, 8.551], [5.333, 2.707, 9.461], [3.861, 0.274, 7.435], [3.616, 9.828, 11.805], [2.281, 0.068, 5.448], [0.544, 9.466, 9.14], [10.338, 8.172, 12.856], [10.398, 5.212, 11.915], [2.257, 2.151, 15.417], [0.908, 6.506, 9.54], [9.063, 1.329, 9.935], [7.442, 5.134, 11.848], [2.03, 10.152, 11.559], [7.872, 6.982, 7.499], [10.147, 10.115, 5.397], [5.003, 0.852, 5.162], [6.275, 9.026, 11.722], [0.218, 7.962, 9.616], [0.218, 3.897, 7.417], [6.42, 2.514, 10.642], [3.255, 3.058, 11.355], [9.927, 5.966, 5.981], [1.153, 6.205, 7.98], [4.457, 7.828, 10.321], [7.592, 0.254, 5.171], [1.564, 1.165, 11.868], [3.555, 4.084, 7.925], [7.476, 1.326, 10.322], [1.027, 9.126, 12.332], [7.174, 3.934, 10.804], [0.912, 2.489, 11.173], [6.264, 4.364, 6.166], [3.876, 6.385, 10.718], [9.789, 10.394, 9.618], [10.366, 5.533, 10.305], [4.898, 4.13, 8.839], [9.804, 2.067, 11.157], [6.743, 2.852, 5.717], [3.355, 4.049, 6.3], [0.848, 3.899, 12.032], [0.94, 9.397, 7.55], [4.732, 4.597, 5.611], [8.635, 9.6, 5.699], [7.657, 8.557, 9.596], [4.542, 9.527, 25.023], [8.358, 9.546, 21.209], [0.434, 9.509, 21.187], [5.916, 4.291, 23.023], [9.596, 4.109, 21.243], [7.31, 0.781, 26.783], [2.013, 9.526, 24.817], [0.77, 2.528, 26.405], [7.31, 7.783, 26.794], [8.361, 2.512, 21.126], [7.31, 4.276, 26.789], [4.867, 4.282, 26.831], [4.366, 0.938, 21.571], [4.867, 7.776, 26.834], [4.546, 2.53, 25.018], [8.342, 7.768, 23.144], [8.462, 0.827, 23.13], [8.397, 4.259, 23.09], [3.125, 4.364, 23.17], [3.089, 2.515, 21.33], [6.015, 2.528, 26.412], [9.789, 9.527, 25.026], [4.447, 4.201, 21.563], [5.446, 5.962, 21.256], [7.067, 2.549, 22.694], [4.868, 0.78, 26.834], [7.261, 6.036, 24.834], [6.014, 9.527, 26.415], [5.9, 1.593, 17.712], [3.134, 7.627, 22.991], [9.74, 0.729, 21.35], [0.765, 6.028, 26.408], [1.661, 2.506, 22.714], [1.818, 9.507, 22.665], [0.642, 0.726, 22.929], [3.427, 7.778, 25.303], [6.01, 6.029, 26.415], [0.57, 6.346, 20.726], [0.56, 4.372, 22.679], [8.674, 7.78, 25.316], [4.194, 3.991, 19.41], [7.26, 9.529, 24.83], [7.045, 6.014, 22.633], [4.544, 6.03, 25.015], [10.122, 4.282, 26.836], [5.544, 0.277, 19.866], [2.064, 7.781, 26.781], [5.61, 2.59, 21.252], [9.79, 6.031, 25.022], [1.685, 6.05, 22.814], [7.158, 9.565, 22.783], [3.127, 0.799, 23.216], [3.43, 4.279, 25.3], [3.685, 1.537, 13.371], [4.584, 9.917, 17.695], [2.017, 2.53, 24.817], [5.9, 0.666, 22.825], [2.064, 4.275, 26.774], [4.297, 7.703, 21.132], [3.432, 0.778, 25.3], [8.678, 4.28, 25.315], [10.123, 0.779, 26.834], [9.793, 2.532, 25.022], [0.769, 9.526, 26.407], [0.545, 7.715, 22.901], [8.68, 0.779, 25.312], [2.063, 0.776, 26.771], [5.858, 8.139, 22.34], [9.604, 7.89, 21.341], [2.014, 6.034, 24.821], [10.121, 7.776, 26.838], [7.266, 2.534, 24.828], [9.725, 0.275, 19.126], [5.36, 2.46, 16.387], [10.137, 9.394, 16.965], [4.127, 2.706, 12.489], [3.14, 1.123, 14.863], [10.115, 8.595, 14.474], [0.447, 4.252, 16.771], [4.107, 6.086, 12.309], [2.465, 7.774, 19.766], [4.874, 5.39, 13.499], [0.354, 2.424, 21.135], [2.849, 5.737, 20.961], [4.115, 3.269, 17.078], [9.412, 9.495, 18.406], [5.002, 0.631, 18.53], [5.144, 8.07, 19.312], [3.442, 9.625, 21.33], [0.788, 4.314, 18.162], [10.261, 4.228, 19.273], [6.959, 10.017, 15.589], [3.671, 1.5, 18.792], [4.741, 6.061, 14.769], [1.729, 5.62, 18.585], [1.953, 3.174, 18.52], [4.769, 8.254, 17.837], [7.878, 9.558, 17.931], [3.649, 7.567, 17.252], [6.393, 3.327, 15.89], [4.689, 1.368, 15.573], [8.361, 7.897, 16.102], [6.136, 8.045, 17.044], [0.23, 6.964, 16.372], [3.483, 3.081, 18.478], [8.517, 6.011, 21.21], [2.932, 10.177, 14.846], [4.291, 3.89, 13.526], [9.598, 8.214, 19.195], [9.966, 8.11, 15.946], [1.87, 6.42, 19.89], [7.297, 8.981, 16.539], [8.914, 8.456, 12.079], [6.343, 5.108, 13.041]]}, "structure_after_r2SCAN": {"cell_angstrom": [10.5, 10.5, 32.0], "elements": "O O O O Si O O Si Si Si O O Si O O O O Si Si O O O O O Si Si O Si O O O O O Si Si Si O Si Si Si Si O O O O O O Si O O O O O O O O O O Si Si Si O O Si O O Si O O O Si O O O O O Hf O O Hf O O O O Hf O O O O O O O Hf O Hf O Hf O O Hf O O Hf Hf Hf Hf O Hf Hf O O Hf O O Hf O O O O O O Hf Hf O Hf O O O O O Hf Hf Hf O O Hf O Hf O O Hf O O O O P O P P O O O O P O O O P P O O P O O O O O O P O O O O O O O P O O O O P P P O O", "tags": "101101000001100010010001011001010111111110001101100101011110111010010001211112222122122111112211122211121112211212122121211121121212222212211222111111111111111111111111111111111111111111", "positions_angstrom": [[2.314, 6.346, 10.346], [8.428, 9.501, 7.308], [1.198, 2.56, 9.536], [0.345, 6.574, 12.594], [6.46, 1.243, 5.831], [7.312, 6.56, 11.103], [7.334, 5.438, 5.548], [0.918, 10.482, 6.346], [5.293, 10.36, 8.076], [8.407, 6.592, 6.007], [3.147, 2.494, 5.914], [8.92, 4.9, 12.426], [7.569, 8.157, 11.14], [2.041, 4.934, 5.885], [6.105, 4.55, 7.798], [6.341, 0.931, 7.424], [5.154, 10.304, 9.684], [0.314, 2.493, 8.158], [7.405, 8.448, 8.003], [1.875, 9.97, 9.915], [0.814, 1.424, 7.068], [8.409, 8.034, 5.176], [5.873, 8.886, 7.615], [4.747, 5.261, 9.956], [0.693, 5.272, 6.752], [4.874, 9.257, 10.899], [5.629, 2.292, 12.021], [3.574, 0.929, 5.96], [9.287, 2.164, 8.551], [5.33, 2.7, 9.454], [3.861, 0.274, 7.435], [3.635, 9.82, 11.774], [2.281, 0.068, 5.448], [0.56, 9.457, 9.132], [10.369, 8.123, 12.72], [10.41, 5.169, 11.86], [2.362, 1.93, 15.454], [0.917, 6.488, 9.533], [9.054, 1.289, 9.903], [7.475, 5.112, 11.766], [2.055, 10.154, 11.526], [7.872, 6.982, 7.499], [10.147, 10.115, 5.397], [5.003, 0.852, 5.162], [6.272, 8.978, 11.717], [0.252, 7.953, 9.64], [0.218, 3.897, 7.417], [6.448, 2.502, 10.597], [3.316, 3.116, 11.34], [9.927, 5.966, 5.981], [1.153, 6.205, 7.98], [4.446, 7.815, 10.294], [7.592, 0.254, 5.171], [1.604, 1.173, 11.862], [3.555, 4.084, 7.925], [7.47, 1.287, 10.29], [1.013, 9.112, 12.219], [7.241, 3.906, 10.726], [0.87, 2.444, 11.155], [6.264, 4.364, 6.166], [3.876, 6.373, 10.706], [9.791, 10.365, 9.602], [10.365, 5.488, 10.256], [4.898, 4.13, 8.839], [9.784, 2.0, 11.155], [6.743, 2.852, 5.717], [3.355, 4.049, 6.3], [0.839, 3.851, 12.012], [0.94, 9.397, 7.55], [4.732, 4.597, 5.611], [8.635, 9.6, 5.699], [7.665, 8.578, 9.588], [4.76, 8.895, 24.808], [8.57, 8.916, 21.014], [0.658, 8.887, 21.002], [6.142, 3.682, 22.786], [9.817, 3.485, 21.033], [7.529, 0.148, 26.567], [2.231, 8.893, 24.601], [0.989, 1.895, 26.19], [7.528, 7.151, 26.579], [8.578, 1.89, 20.922], [7.528, 3.644, 26.574], [5.085, 3.649, 26.616], [4.588, 0.316, 21.351], [5.085, 7.143, 26.618], [4.764, 1.897, 24.802], [8.581, 7.148, 22.945], [8.679, 0.189, 22.932], [8.63, 3.618, 22.888], [3.356, 3.729, 22.941], [3.3, 1.868, 21.092], [6.234, 1.896, 26.196], [10.007, 8.894, 24.81], [4.663, 3.573, 21.307], [5.666, 5.328, 21.002], [7.291, 1.931, 22.48], [5.086, 0.147, 26.618], [7.48, 5.404, 24.618], [6.232, 8.895, 26.199], [6.064, 0.925, 17.372], [3.371, 6.983, 22.797], [9.957, 0.111, 21.159], [0.983, 5.396, 26.192], [1.893, 1.886, 22.494], [2.047, 8.882, 22.458], [0.876, 0.104, 22.726], [3.645, 7.145, 25.087], [6.228, 5.396, 26.199], [0.79, 5.748, 20.535], [0.787, 3.757, 22.464], [8.892, 7.147, 25.101], [4.367, 3.339, 19.175], [7.478, 8.897, 24.614], [7.247, 5.408, 22.403], [4.762, 5.397, 24.799], [10.341, 3.649, 26.621], [5.616, -0.236, 19.569], [2.282, 7.148, 26.565], [5.83, 1.969, 21.054], [10.008, 5.399, 24.806], [1.914, 5.427, 22.594], [7.375, 8.923, 22.578], [3.352, 0.189, 23.009], [3.648, 3.646, 25.084], [3.75, 1.55, 13.329], [4.698, 9.256, 17.466], [2.235, 1.898, 24.601], [6.128, 0.02, 22.584], [2.282, 3.642, 26.558], [4.526, 7.065, 20.93], [3.65, 0.146, 25.085], [8.896, 3.647, 25.099], [10.342, 0.147, 26.619], [10.011, 1.899, 24.807], [0.987, 8.893, 26.191], [0.778, 7.091, 22.71], [8.899, 0.146, 25.096], [2.282, 0.143, 26.555], [6.102, 7.445, 22.172], [9.831, 7.272, 21.14], [2.232, 5.402, 24.606], [10.339, 7.144, 26.623], [7.484, 1.901, 24.612], [9.904, -0.303, 19.011], [5.516, 1.758, 16.031], [10.345, 8.911, 16.86], [4.183, 2.739, 12.457], [3.049, 0.923, 14.651], [10.169, 8.464, 14.365], [0.456, 3.878, 16.561], [4.117, 6.091, 12.305], [2.672, 7.2, 19.635], [4.921, 5.385, 13.452], [0.569, 1.802, 20.945], [3.064, 5.108, 20.72], [4.489, 2.793, 16.807], [9.599, 8.931, 18.259], [5.101, 0.041, 18.202], [5.408, 7.547, 19.173], [3.701, 8.987, 21.175], [0.956, 3.814, 17.902], [10.535, 3.62, 19.094], [7.107, 9.45, 15.477], [3.785, 0.94, 18.349], [4.879, 6.071, 14.722], [1.893, 5.12, 18.353], [2.173, 2.706, 18.1], [4.999, 7.628, 17.692], [8.066, 8.978, 17.805], [3.903, 6.83, 17.223], [6.571, 2.474, 15.366], [4.604, 0.702, 15.428], [8.606, 7.374, 15.964], [6.361, 7.437, 16.899], [0.564, 6.62, 15.948], [3.698, 2.543, 18.111], [8.73, 5.389, 21.012], [2.586, 10.075, 14.355], [4.323, 3.897, 13.535], [9.823, 7.635, 19.018], [10.186, 7.736, 15.713], [2.08, 5.839, 19.687], [7.497, 8.406, 16.395], [8.914, 8.412, 12.038], [6.357, 5.062, 12.94]]}, "run_times": ["melt and quench of 2 cells with the learned potential PET-MAD, 64 runs (186 atoms): 3,452 to 8,199 s each on 4 vCPUs (AMD EPYC, Intel Xeon).", "r²SCAN relaxation, 126 runs (186 atoms): 158 to 898 s each on 16 vCPUs (AMD EPYC, Intel Xeon).", "HSE06 single point, 4 runs (186 atoms): 742 to 1,096 s each on 16 vCPUs (AMD EPYC)."]}